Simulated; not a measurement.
{"formula": "Sr2WMoO6", "space_group": "P2_1/c", "property": "magnetic ordering temperature, exchange couplings and magnons", "method": {"name": "r²SCAN linear response, with a classical Monte Carlo", "program": "The DFT code and UppASD 6.0.2", "known_error": "On insulators it came within a fifth of the measured ordering temperature for 10 of 16 in our first test, but within a quarter for only 3 of 11 in a second, where it gave 0.5 to 5 times the measured one."}, "notes": ["The spins are turned slightly, with all the electrons free to relax, and the energy is mapped on E = −Σ J e·e over pairs of unit vectors, so a positive J favours parallel spins.", "The response is on a k-mesh of 108 points, with 212 empty bands and a smearing of 0.05 eV.", "The response leaves out the U with which the crystal was relaxed.", "The Curie–Weiss temperature is much rougher than an ordering temperature, and can have the wrong sign where couplings compete.", "A coupling's neighbours are the number of such pairs that an atom of its first site has, on average.", "The values leave out spin–orbit coupling.", "The remaining notes are on the crystal's structure and ground state.", "The gap in r²SCAN+U may be too narrow, but a U on Mo or W can also open a gap in a crystal that is really a metal.", "The magnetic orders were compared without spin–orbit coupling, which is strong on W, and can change which is lowest.", "r²SCAN+U can choose the wrong magnetic order, or give one to a crystal that really has none."], "caution": "Some of these results are doubtful; see the notes after them.", "values": {"neel_temperature_K": 430, "mean_field_temperature_K": 549, "curie_weiss_temperature_K": -181, "model_keeps_the_order": true, "magnon_bandwidth_meV": 302, "fastest_magnon_speed_km_per_s": 62, "slowest_magnon_speed_km_per_s": 36, "mean_spins_with_what_they_induce_μB": {"W": 0.76, "Mo": 2.39}, "chief_couplings": [{"pair": "W–Mo", "distance_Å": 3.95, "neighbours": 2, "spins": "parallel", "J_meV": 4.4}, {"pair": "W–Mo", "distance_Å": 4.05, "neighbours": 4, "spins": "opposed", "J_meV": -21.5}, {"pair": "Mo–Mo", "distance_Å": 5.66, "neighbours": 8, "spins": "opposed", "J_meV": -4.8}, {"pair": "Mo–Mo", "distance_Å": 5.72, "neighbours": 2, "spins": "parallel", "J_meV": 3.3}, {"pair": "Mo–Mo", "distance_Å": 5.74, "neighbours": 2, "spins": "parallel", "J_meV": 2.8}, {"pair": "Mo–Mo", "distance_Å": 8.11, "neighbours": 2, "spins": "parallel", "J_meV": 5.9}, {"pair": "Mo–Mo", "distance_Å": 8.11, "neighbours": 2, "spins": "parallel", "J_meV": 3.6}]}, "structure": {"cell": {"a": 5.724, "b": 5.74, "c": 9.771, "beta": 126}, "sites": [["Sr", "4e", 0.2574, 0.0242, 0.7499], ["W", "2a", 0, 0, 0], ["Mo", "2d", 0.5, 0, 0.5], ["O", "4e", 0.1783, 0.0083, 0.2381], ["O", "4e", 0.2489, 0.7277, 0.0332], ["O", "4e", 0.3041, 0.216, 0.0318]], "relaxed_in": "r²SCAN+U (U = 3 eV on W and 2.7 eV on Mo)", "starting_structure": "a calculated one from the Alexandria database"}, "ground_state": {"method": "r²SCAN+U", "program": "dft", "energy_above_hull_meV_per_atom": 0, "magnetic_order": "antiferromagnetic"}, "notes_on_the_results": {"notes": ["In this calculation it is an insulator, with a gap of 0.19 eV. That is judged on a k-mesh, between whose points so narrow a gap may close.", "All of one atom's couplings add up to: W +105, Mo +168 meV. In such a sum each counts as positive where it favours this order. The model fades them out between 7 and 14 Å, and each sum is of the faded ones, though the chief couplings are given whole. In the model, parallel spins lie 107 meV per spin above this order, with the structure held.", "In the model this order is stable against every small turn, so no spiral, canting or other order lies lower.", "The magnons are from linear spin-wave theory without anisotropy. The highest magnons lie above this calculation's gap of about 0.19 eV, though the theory assumes that they lie far below the electrons' own excitations. So their bandwidth may be far too high.", "Moments on 4d and 5d elements, here Mo and W, often shrink when they're turned far, which this model leaves out. Of the insulators on which we first tested this response against measurement, only one had such spins.", "With the same couplings, quantum spins that all had one S would have mean-field and Curie–Weiss temperatures (S + 1)/S times as large as these classical ones. But the model's moments differ in size, and if the real spins do too, no such factor holds.", "The remaining notes are on the crystal's structure and ground state.", "The lowest calculated mixture of competing phases rests on the fitted energy of Mo, with which that metal's compounds are usually off by 0.1 eV for each of its atoms, and seldom by over 0.3. Alloys and other metal-rich compounds of Mo are left out in r²SCAN+U, and one of them might lower the mixture."]}, "run_times": {"this_property": ["r²SCAN single point (20 atoms, 60 k-points, spin-polarised, light settings): 17 s on 16 vCPUs (AMD EPYC).", "r²SCAN single point with exchange couplings (20 atoms, 108 k-points, spin-polarised): 8.7 min on 16 vCPUs (AMD EPYC).", "UppASD, classical Heisenberg Monte Carlo temperature scan with the model's ground state and spin waves (4 spins and 356 couplings per cell, supercells of some thousands of spins): 23 s on 16 vCPUs (AMD EPYC).", "Together these used 2.5 vCPU-hours."]}}